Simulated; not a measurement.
{"reaction": "MoBr4 + H2 → MoHBr3 + HBr", "what": "Exchange of Br in molybdenum tetrabromide with H2, in the gas", "about": "Each species is calculated as one uncharged molecule in vacuum, in its lowest form found, whatever its form in a real solid, liquid or vapour. Molecules are chosen to fill series, and some have never been made.", "series": ["Exchange of Br in MBr4 with H2, in the gas", "Exchange of X in MoX4 with H2, in the gas", "Exchange of Br in MoBr4 with a co-reactant, in the gas"], "method": {"program": "The DFT code, in Gaussian basis sets, with all electrons and scalar relativity (X2C).", "structures": "Shapes, conformers and spins were searched with the learned potential OrbMol-v2. The lowest few of each spin were then relaxed in PBE0-D3(BJ), which also gave the harmonic vibrations. That used x2c-TZVPPall on C and H, and the energies' basis on other atoms.", "energies": "Single points on those structures, each with a search for lower electronic states, in x2c-TZVPPall (quadruple zeta from K on) with added diffuse functions, and with no counterpoise correction. Open shells are unrestricted, and so is a singlet where that lowers it. Each species has the spin that is lowest in ωB97M-V, which is the main method. ωB97M(2) is a double hybrid. Its second-order term can fail badly for a partly filled d shell, above all in the first row.", "CCSD(T)": "On restricted Hartree–Fock orbitals, in x2c-TZVPPall, plus MP2's change on going to x2c-QZVPPall with added diffuse functions. Hf to Hg instead have cc-pwCVTZ-PP and cc-pwCVQZ-PP, with core potentials. The valence is correlated, with any shells just under it, and the rest is frozen. It isn't extrapolated to a complete basis.", "thermal_terms": "An ideal gas at 1 bar, of rigid rotors with PBE0-D3(BJ)'s unscaled harmonic vibrations. The entropy of modes under about 100 cm⁻¹ is damped by Grimme's formula. Only one conformer counts, so entropies and free energies of floppy molecules are rough. All the methods share these terms, and the spin–orbit shift.", "charges_and_bond_orders": "Intrinsic charges and spin populations come from the DFT code's own form of intrinsic atomic orbitals, and bond orders are Wiberg–Mayer indices in similar orbitals.", "spin_orbit_coupling": "Its shift is that of self-consistent two-component PBE0, in a triple-zeta basis with spin–orbit core potentials on heavy atoms. A light degenerate radical has its first-order lowering instead, and a free F, Cl or Br atom has its hydride's shift plus that lowering (an atom's from the DFT code's built-in PBE atom)."}, "check_against_measurements": "This reaction counts as unchecked, as the check had too few cases like it. On 30 measured exchange enthalpies (nearly all the mean, per ligand, of replacing all of a centre's halides, methyls or hydrides with HF or water), ωB97M-V is off by a mean of 5 kJ/mol (11%), and passes the marks that were set beforehand.", "check_of_the_search": "Of 139 random reactions that were searched again, with 2.5 times the effort and other random starts, 0 of 263 species and 2 of 32 saddles came out over 4 kJ/mol lower. The largest fall in a barrier was 41 kJ/mol (13%). The reaction enthalpies moved by a mean of 0.1 kJ/mol (0.04%). That leaves out 1 whose repeat hadn't ended.", "products_less_reactants": {"enthalpy_at_298_K_kJ_per_mol": {"ωB97M-V": 98.9, "PBE0-D3(BJ)": 110.1, "r²SCAN-D4": 120.5, "ωB97M(2)": 115.9, "CCSD(T)": 104.5}, "agreement": "The 5 values agree on its sign. They span 22 kJ/mol, or 22% of ωB97M-V's.", "its_parts_kJ_per_mol": {"ωB97M-V electronic energy": 98.5, "spin–orbit shift": 0.2, "PBE0-D3(BJ) zero-point energy": 4.1, "heating to 298 K": -3.9}, "PBE0-D3(BJ)_entropy_at_298_K_J_per_mol_K": 45, "ωB97M-V_Gibbs_energy_at_1_bar_kJ_per_mol": {"298 K": 86, "500 K": 75, "700 K": 65}, "D3(BJ)_dispersion's_part_of_PBE0's_value_kJ_per_mol": 7.8}, "barrier": {"path": "One step, in the reactant's spin, in which one molecule of the co-reactant binds to the centre, and passes a hydrogen to the leaving ligand's donor atom. No other mechanism was searched, and one may be faster. Oxidative addition followed by reductive elimination, a common path on a centre with d electrons to spare, wasn't searched.", "search": "It's the lowest found in 16 tries with the learned potential OrbMol-v2, refined in ωB97M-V. It was followed downhill to both sides in ωB97M-V too.", "check_against_measurements": "This kind of step is unchecked, as the check had no such case. A check on 9 measured activation energies (of β-hydride elimination from alkyls of B, Al and Ga, and of the decay of SiH4, Si2H6 and GeH4) missed its marks, as only 5 gave a saddle in PBE0. With ωB97M-V added for such saddles, 9 of the same cases give one, and ωB97M-V is off by a mean of 10 kJ/mol (6.3%), and most on Si2H6, whose saddle lies under its products. Its changes between like molecules are 83% off, and too few are clear for a verdict.", "notes": ["PBE0-D3(BJ) gave no saddle here that could be followed down to both sides, so for this barrier the structures and vibrations of the saddle and the reactants are ωB97M-V's."], "from_the_separate_reactants_to_the_saddle_without_tunnelling": {"enthalpy_at_298_K_kJ_per_mol": {"ωB97M-V": 120.9, "PBE0-D3(BJ)": 107.3, "r²SCAN-D4": 113.2, "ωB97M(2)": 125.5, "CCSD(T)": 121.2}, "agreement": "The 5 values agree on its sign. They span 18 kJ/mol, or 15% of ωB97M-V's.", "its_parts_kJ_per_mol": {"ωB97M-V electronic energy": 123.3, "spin–orbit shift": -0.3, "ωB97M-V zero-point energy": 5.1, "heating to 298 K": -7.1}, "ωB97M-V_entropy_at_298_K_J_per_mol_K": -100, "ωB97M-V_Gibbs_energy_at_1_bar_kJ_per_mol": {"298 K": 151, "500 K": 171, "700 K": 192}, "D3(BJ)_dispersion's_part_of_PBE0's_value_kJ_per_mol": -6.1}, "saddle_in_ωB97M-V_with_PBE0's_charges_and_orders": {"imaginary_wavenumber_cm⁻¹": 616, "breaking": [{"bond": "H–H", "length_Å": 1.09, "order": 0.3}, {"bond": "Mo–Br", "length_Å": 2.739, "order": 0.45}], "forming": [{"bond": "Br–H", "length_Å": 1.658, "order": 0.5}, {"bond": "Mo–H", "length_Å": 1.749, "order": 0.52}], "moving_hydrogen's_intrinsic_charge_e": 0.14, "centre's_intrinsic_charge_e": 0.91, "atoms_Å": "Mo 0.000 0.000 0.000; Br 0.477 1.290 -1.962; Br -0.805 -0.535 2.563; Br 2.152 -0.845 0.572; Br -1.716 -1.460 -0.771; H -0.506 1.481 0.780; H -0.701 0.836 1.637"}}, "rates": {"method": "Transition-state theory for this one path, with no tunnelling or recrossing, for a free precursor molecule in 100 Pa of the co-reactant. It's capped where the step or its reverse would outrun the collisions of hard spheres 5 Å across. Oxidative addition followed by reductive elimination, a common path on a centre with d electrons to spare, wasn't searched. It's the forward rate alone, in the high-pressure limit, so a small molecule at a reactor's pressure can be far slower, and a surface far faster. The rates aren't checked against measurements, and an error of 10 kJ/mol changes one 8-fold at 300 °C. The methods share their entropies, whose error can be tenfold too, and isn't in the spread.", "200 °C": {"log10_of_the_rate_per_s": {"ωB97M-V": -8.6, "PBE0-D3(BJ)": -7.1, "r²SCAN-D4": -7.7, "ωB97M(2)": -9.1, "CCSD(T)": -8.6}, "spread_across_methods_in_powers_of_ten": 2.0, "in_ωB97M-V": {"set_by": "the saddle", "ΔH_kJ_per_mol": 119, "log10_of_the_prefactor_of_exp(−ΔH/RT)_per_s": 4.5}}, "300 °C": {"log10_of_the_rate_per_s": {"ωB97M-V": -6.2, "PBE0-D3(BJ)": -5.0, "r²SCAN-D4": -5.5, "ωB97M(2)": -6.6, "CCSD(T)": -6.2}, "spread_across_methods_in_powers_of_ten": 1.7, "in_ωB97M-V": {"set_by": "the saddle", "ΔH_kJ_per_mol": 118, "log10_of_the_prefactor_of_exp(−ΔH/RT)_per_s": 4.5}}, "400 °C": {"log10_of_the_rate_per_s": {"ωB97M-V": -4.5, "PBE0-D3(BJ)": -3.5, "r²SCAN-D4": -3.9, "ωB97M(2)": -4.9, "CCSD(T)": -4.5}, "spread_across_methods_in_powers_of_ten": 1.4, "in_ωB97M-V": {"set_by": "the saddle", "ΔH_kJ_per_mol": 118, "log10_of_the_prefactor_of_exp(−ΔH/RT)_per_s": 4.6}}}, "species": [{"species": "MoBr4", "name": "molybdenum tetrabromide", "formula": "Br4Mo", "spin": "triplet", "⟨S²⟩_in_ωB97M-V": 2.015, "spins_tried": ["singlet", "triplet"], "electronic_energies_of_other_low_spins_over_this_one_kJ_per_mol": {"broken-symmetry singlet (a mixture of spins, with ⟨S²⟩ = 1.00 in ωB97M-V)": {"ωB97M-V": 30.6, "PBE0-D3(BJ)": 33.8, "r²SCAN-D4": 39.0, "ωB97M(2)": 29.9}}, "starts_relaxed": {"by the learned potential": 22, "by DFT, until clearly higher": 10}, "in_PBE0-D3(BJ)": {"bonds_to_the_centre": [{"ligand": "Br", "count": 4, "distances_Å": {"Mo–Br": 2.37}, "bond_order": 1.05, "relaxed_force_constant_N_per_m": 237, "ligand's_intrinsic_charge_e": -0.24}], "angles_degrees": {"Br–Mo–Br": [109, 110]}, "centre's_charge_e": {"intrinsic": 0.96, "Bader": 1.61}, "centre's_intrinsic_spin_population": 1.75, "dipole_moment_D": 0.0, "highest_filled_level_eV": -7.07, "orbital_gap_eV": 3.52, "zero_point_energy_kJ_per_mol": 9.1, "entropy_at_298_K_J_per_mol_K": 406, "strongest_harmonic_infrared_bands_[cm⁻¹,km/mol]": [[323, 175]], "atoms_Å": "Mo 0.000 0.000 0.000; Br -0.160 1.932 -1.363; Br -1.254 0.328 1.984; Br 2.271 -0.388 0.557; Br -0.852 -1.872 -1.177"}}, {"species": "H2", "name": "hydrogen", "formula": "H2", "smiles": "[H][H]", "spin": "singlet"}, {"species": "MoHBr3", "name": "tribromohydridomolybdenum", "formula": "HBr3Mo", "spin": "triplet", "⟨S²⟩_in_ωB97M-V": 2.017, "spins_tried": ["singlet", "triplet"], "electronic_energies_of_other_low_spins_over_this_one_kJ_per_mol": {"broken-symmetry singlet (a mixture of spins, with ⟨S²⟩ = 1.00 in ωB97M-V)": {"ωB97M-V": 35.5, "PBE0-D3(BJ)": 36.1, "r²SCAN-D4": 37.6, "ωB97M(2)": 34.1}}, "starts_relaxed": {"by the learned potential": 22, "by DFT, until clearly higher": 10}, "in_PBE0-D3(BJ)": {"bonds_to_the_centre": [{"ligand": "H", "count": 1, "distances_Å": {"Mo–H": 1.649}, "bond_order": 0.9, "relaxed_force_constant_N_per_m": 233, "ligand's_intrinsic_charge_e": -0.1}, {"ligand": "Br", "count": 3, "distances_Å": {"Mo–Br": 2.367}, "bond_order": 1.04, "relaxed_force_constant_N_per_m": 235, "ligand's_intrinsic_charge_e": -0.26}], "angles_degrees": {"Br–Mo–Br": [118], "Br–Mo–H": [98]}, "centre's_charge_e": {"intrinsic": 0.87, "Bader": 1.52}, "centre's_intrinsic_spin_population": 1.94, "dipole_moment_D": 0.47, "highest_filled_level_eV": -7.13, "orbital_gap_eV": 3.6, "zero_point_energy_kJ_per_mol": 23.7, "entropy_at_298_K_J_per_mol_K": 382, "strongest_harmonic_infrared_bands_[cm⁻¹,km/mol]": [[244, 1], [330, 80], [427, 78], [2011, 40]], "atoms_Å": "Mo 0.000 0.000 0.000; H -0.208 1.062 -1.244; Br 1.586 1.254 1.230; Br 0.773 -1.840 -1.273; Br -2.238 -0.035 0.770"}}, {"species": "HBr", "name": "hydrogen bromide", "formula": "HBr", "smiles": "Br", "spin": "singlet"}], "run_times": ["search over shapes, conformers and spins, with the learned potential OrbMol-v2, 4 runs (2 to 5 atoms): 10 to 19 s each on 4 vCPUs (AMD EPYC).", "PBE0-D3(BJ) relaxations and vibrations, in the DFT code (5 atoms): 3,394 s on 8 vCPUs (AMD EPYC).", "single points in four functionals, with PBE0's charges and bond orders, in the DFT code, 4 runs (5 to 7 atoms): 152 to 275 s each on 8 vCPUs (AMD EPYC).", "PBE0-D3(BJ) relaxations and vibrations, in the DFT code, 3 runs (2 to 5 atoms): 3 to 5,676 s each on 4 vCPUs (AMD EPYC).", "single points in four functionals, with PBE0's charges and bond orders, in the DFT code, 5 runs (2 to 5 atoms): 7 to 413 s each on 4 vCPUs (AMD EPYC).", "PBE0 single points without and with spin–orbit coupling, in the DFT code, 7 runs (2 to 7 atoms): 3 to 367 s each on 4 vCPUs (AMD EPYC).", "CCSD(T) in a triple-zeta basis, and MP2 in a quadruple-zeta one, in the DFT code, 3 runs (5 atoms): 311 to 861 s each on 16 vCPUs (AMD EPYC).", "CCSD(T) in a triple-zeta basis, and MP2 in a quadruple-zeta one, in the DFT code, 3 runs (2 atoms): 3 s each on 4 vCPUs (AMD EPYC).", "search for the saddle point, with the learned potential OrbMol-v2 (7 atoms): 68 s on 4 vCPUs (AMD EPYC).", "PBE0-D3(BJ) saddle search and vibrations, in the DFT code (7 atoms): 493 s on 8 vCPUs (AMD EPYC).", "ωB97M-V saddle search, relaxations and vibrations, in the DFT code (7 atoms): 2,882 s on 8 vCPUs (AMD EPYC).", "CCSD(T) in a triple-zeta basis, and MP2 in a quadruple-zeta one, in the DFT code, in which at least one calculation stopped for want of memory (7 atoms): 298 s on 16 vCPUs (AMD EPYC).", "CCSD(T) in a triple-zeta basis, and MP2 in a quadruple-zeta one, in the DFT code (7 atoms): 953 s on 32 vCPUs (Intel Xeon)."]}